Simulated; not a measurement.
{"formula": "CaFeO2Cl", "space_group": "C2/m", "property": "refractive index and optical absorption", "method": {"name": "r²SCAN+U by independent particles, moved to HSE06's gap, without excitons, local fields, phonons or spin–orbit coupling", "program": "dft", "known_error": "We have no test on magnets, and in our tests on 54 other crystals with direct gaps over 1.2 eV, it missed the refractive index measured below the gap by 3% on average."}, "notes": ["In a magnet one shift for all transitions is crude, and those within an ion's own shell, which colour many such crystals, are missing. Its magnetic order, with its orbitals, has less symmetry than the given structure, and so adds to any difference between polarisations. Domains, or warmth, would average that part out.", "The onsets share the error of HSE06's gap. In our tests on 44 magnetic insulators of 3d metals, HSE06 missed the measured gap, mostly an edge of absorption, by 0.7 eV on average, and was usually too wide.", "The remaining notes are on the crystal's structure and ground state.", "In our tests on oxides, the gap in r²SCAN with a U missed measured ones by 0.5 eV on average, and was about as often too wide as too narrow.", "r²SCAN+U can choose the wrong magnetic order, or give one to a crystal that really has none."], "values": {"refractive_index_at_long_wavelengths": 1.88, "electronic_permittivity": 3.55, "refractive_index_at_589_nm": 1.94, "refractive_index_at_589_nm_by_polarisation": {"nearly perpendicular to the ab plane": 1.86, "at 13° from a": 1.96, "at 12° from b": 1.99}, "birefringence_at_long_wavelengths": 0.103, "birefringence_at_589_nm": 0.133, "abbe_number": 22, "onset_of_direct_absorption_at_1_per_μm_eV": 3.76, "onset_above_band_gap_eV": 0.03, "onset_of_direct_absorption_at_10_per_μm_eV": 3.96, "direct_absorption_at_589_nm_per_μm": 0, "efficiency_of_an_ideal_solar_cell_0.5_μm_thick_by_direct_absorption_percent": 0.4}, "structure": {"cell": {"a": 10.04, "b": 3.821, "c": 8.719, "beta": 103.37}, "sites": [["Ca", "4i", 0.1091, 0, 0.2932], ["Fe", "4i", 0.3632, 0, 1.0006], ["O", "4i", 0.1827, 0, 0.0536], ["O", "4i", 0.4754, 0, 0.8369], ["Cl", "4i", 0.1642, 0, 0.6256]], "relaxed_in": "r²SCAN+U (U = 2.5 eV on Fe)", "starting_structure": "a measured one from the Crystallography Open Database"}, "ground_state": {"method": "r²SCAN+U", "program": "dft", "energy_above_hull_meV_per_atom": 0, "magnetic_order": "antiferromagnetic"}, "notes_on_the_results": {"notes": ["Every transition is moved up by 1.01 eV, which makes the least direct gap 3.76 eV, as in HSE06. The band gap in HSE06 is 3.72 eV, and without phonons nothing is absorbed between the two.", "The transition across r²SCAN+U's least direct gap is forbidden or nearly so: its Kane energy 2|p|²/m is under 0.01 eV. The first transition at that point whose mean Kane energy is 1 eV or more lies 2.59 eV higher.", "Some polarisation reaches 1 per μm at 3.76 eV, and at 3.92 eV all of them do, a spread of 0.17 eV. The first polarisation lies at 27° from a and the last at 30° from c, 79° apart.", "Up to 11 eV, the mean ε₂, smoothed, has peaks of 1.6 at 4.0 eV, 3.0 at 5.4 eV, 2.5 at 6.3 eV and 4.4 at 9.9 eV."]}, "run_times": {"this_property": ["HSE06 single point with band energies (20 atoms, 24 k-points, bands at 4 k-points, spin-polarised): 54 s on 16 vCPUs (AMD EPYC).", "r²SCAN+U single point with independent-particle optics, 2 runs (20 atoms, 140 k-points, spin-polarised): 53 s (1 k-point for the optics, 74 empty bands) and 27 min (107 empty bands) on 16 vCPUs (AMD EPYC).", "Together these used 7.6 vCPU-hours."]}}